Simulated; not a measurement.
{"material": "amorphous SiO₂/largely crystalline HfO₂ with an oxide layer of 75% Nb and 25% Ba", "family": "dipole layers between amorphous silica and largely crystalline hafnia", "design": {"dopant": "Nb", "codopant": "Ba", "share": 25}, "added_cations_1e14_per_cm2": {"Ba": 1.81, "Nb": 5.44}, "method": "Learned potentials made this structure. NEP89 quenched the two films, and PET-MAD relaxed them, and then, with every mass set to 25 u, melted the middle of the stack at 5000 K, held it at 3200 K for 4.5 ps, cooled it to 1400 K in 9 ps and then to 100 K, and relaxed it. r²SCAN at 500 eV (PAW, Γ point, dipole correction) then relaxed it for up to 12 steps, towards 0.12 eV/Å. Atoms tagged 0 stayed where the potentials put them, and those tagged 2 moved as one body. The undoped stacks' and crystalline oxides' values were calculated beforehand in the DFT code, with the same PAW files. A threshold shift is the vacuum step of a blank, which is the same stack with a layer of HfO₂, less this stack's.", "check_against_measurements": "This method missed its check: for six elements, differences between mean shifts were 0.32 V off, where 0.25 was allowed and predicting no change gives 0.44. That supports a large change's direction, and not its size. The other quantities are unchecked. No measured shift was compared for Ba. No measured shift was compared for Nb.", "limits": "There is no silicon channel, gate metal or fixed charge, and the layer was put at the interface by hand. The potentials have no explicit long-range electrostatics. PET-MAD's energies favour large dipoles more than r²SCAN's do, so it probably exaggerates differences between layers. The slab's free faces can set its gap. The melt's height is fixed by an assumed volume for each oxide, which the added thickness mostly repeats.", "note": "This is one small glass. Its step scatters from glass to glass by 0.6 to 1.2 V, depending on the layer, so only the mean of many is a prediction. A state's shares are as the DFT code divides it among the atoms, and another division would give other shares.", "zero_of_the_shifts": "The blank only adds HfO₂ to HfO₂, which should shift nothing, yet its vacuum step lies 0.26 ± 0.05 V from that of the stack with no layer, for an unknown cause. So the zero of these shifts is unsure by about that much, and those from the blank were mostly more negative than the measured ones.", "threshold_shift_of_all_cells_V": {"mean": -0.672, "standard_error": 0.066, "cells": 127, "mean_from_the_stack_with_no_layer": -0.406}, "r2SCAN": {"vacuum_step_hafnia_less_silica_eV": -1.061, "slab_gap_eV": 2.896, "highest_filled_state_shares": {"Si": 0.04, "O": 0.93, "Hf": 0.0, "Nb": 0.0, "Ba": 0.03}, "lowest_empty_state_shares": {"Si": 0.0, "O": 0.32, "Hf": 0.04, "Nb": 0.64, "Ba": 0.0}, "threshold_shift_V": -0.467, "largest_force_left_eV_per_angstrom": 0.112, "dopants": {"Ba": {"effective_coordination_number": 4.35, "oxygen_bond_angstrom": 2.635, "share_of_its_oxygens_on_Si": 0.5, "share_of_its_oxygens_on_Hf": 0.3}, "Nb": {"effective_coordination_number": 4.86, "oxygen_bond_angstrom": 1.948, "share_of_its_oxygens_on_Si": 0.15, "share_of_its_oxygens_on_Hf": 0.7}}, "Si_O_Si_bridges": 45, "oxygens_on_one_Si": 6, "O_O_bonds": 0}, "structure_from_the_learned_potentials": {"cell_angstrom": [10.5, 10.5, 30.0], "elements": "Si O O O O O O O O O Si O Si O O Si Si Si O O O O Si O O O O O Si O O Si O O O Si Si O O O O O O O O Si O Si O O Si Si Si O Si Si Si Si O O Si O O Si O O O Si O O Si O O O Hf Hf Hf O O Hf Hf O O O O Hf O O O Hf O O Hf O O O Hf O O Hf Hf Hf O Hf O O O O Hf O Hf O O O Hf Hf O O O O Hf O Hf O Hf O O O O Hf O O O O O O O Hf O O O O Hf Hf O Nb Nb O Ba O Nb O O O O O Nb Nb O O O O O Ba O O O Nb O", "tags": "1011111110001011000010010010010011111100010010001011111110001100110001112112111111112222111212121212212112212222211121222121221212221121112112221111111111111111111111111", "positions_angstrom": [[8.552, 5.874, 11.35], [1.604, 3.578, 8.757], [8.915, 1.741, 9.791], [0.397, 2.947, 10.985], [9.976, 6.52, 11.906], [8.114, 9.756, 10.061], [6.732, 0.743, 11.791], [7.389, 6.142, 12.482], [5.525, 9.268, 10.535], [5.848, 6.997, 9.12], [1.526, 3.075, 7.224], [8.261, 9.441, 5.493], [9.291, 2.751, 11.018], [1.726, 1.472, 7.159], [0.934, 7.956, 10.172], [0.95, 6.736, 11.254], [8.939, 3.014, 6.139], [4.393, 4.19, 7.166], [9.164, 0.213, 7.616], [5.529, 4.785, 6.108], [4.491, 1.175, 10.545], [5.599, 0.946, 6.322], [9.341, 0.075, 5.998], [6.701, 7.497, 14.772], [7.541, 5.536, 7.677], [2.897, 3.779, 6.561], [5.04, 2.783, 12.498], [0.413, 10.182, 5.737], [8.28, 0.438, 8.937], [2.676, 0.979, 15.76], [4.138, 5.215, 8.399], [7.196, 8.347, 6.125], [1.308, 5.392, 10.482], [7.21, 8.678, 12.404], [2.866, 9.652, 10.272], [9.642, 1.876, 13.936], [2.083, 8.646, 9.252], [2.564, 2.651, 13.529], [1.435, 9.415, 7.977], [3.192, 10.084, 6.088], [8.231, 4.339, 5.436], [0.41, 0.885, 14.054], [5.116, 2.912, 7.862], [6.744, 0.899, 8.651], [8.276, 6.676, 9.951], [7.1, 5.345, 6.118], [7.702, 2.66, 7.163], [7.386, 6.855, 8.621], [3.193, 7.579, 8.734], [7.171, 6.848, 5.438], [1.574, 3.811, 10.33], [4.323, 6.535, 9.253], [5.178, 1.213, 12.07], [8.647, 4.278, 10.993], [4.37, 10.216, 9.914], [6.538, 7.404, 13.171], [6.934, 9.738, 11.219], [1.708, 10.411, 6.72], [7.702, 8.119, 7.655], [9.097, 1.572, 5.347], [3.574, 3.457, 12.56], [10.498, 9.787, 17.266], [4.488, 10.1, 8.317], [6.295, 1.896, 7.46], [2.184, 7.08, 12.336], [4.445, 0.206, 13.029], [5.653, 8.899, 6.143], [4.717, 10.113, 6.708], [10.487, 3.394, 6.65], [2.947, 3.453, 11.063], [3.721, 6.398, 12.321], [4.068, 6.166, 10.78], [4.743, 5.964, 24.652], [1.09, 5.948, 20.928], [5.188, 5.808, 19.414], [6.181, 9.467, 23.126], [10.214, 2.548, 18.956], [3.188, 6.41, 16.019], [3.462, 0.509, 18.504], [9.014, 0.635, 16.763], [2.707, 7.733, 20.498], [6.401, 9.495, 20.989], [6.452, 2.413, 21.023], [1.861, 8.804, 18.665], [2.301, 5.966, 24.601], [0.931, 2.466, 23.12], [9.993, 9.466, 24.652], [5.067, 0.717, 22.834], [3.738, 5.82, 20.924], [4.315, 4.711, 16.483], [1.188, 9.407, 21.006], [10.316, 7.716, 22.838], [7.672, 0.689, 20.519], [5.068, 7.715, 22.839], [2.163, 9.037, 16.11], [10.317, 4.217, 22.836], [10.364, 9.476, 19.37], [2.301, 2.467, 24.594], [8.952, 9.571, 20.922], [8.847, 4.215, 24.229], [6.184, 2.466, 23.131], [7.753, 3.994, 20.584], [9.993, 5.966, 24.652], [7.795, 7.952, 20.536], [4.565, 7.711, 19.626], [5.067, 4.215, 22.838], [2.342, 0.714, 22.639], [6.406, 3.997, 19.07], [0.932, 5.967, 23.126], [2.301, 9.47, 24.599], [3.595, 4.214, 24.226], [7.552, 2.469, 24.608], [7.595, 4.212, 22.645], [8.973, 2.347, 20.587], [2.493, 4.211, 20.447], [0.206, 5.892, 19.014], [7.594, 0.722, 22.645], [2.436, 3.837, 16.04], [7.594, 7.716, 22.644], [4.742, 9.465, 24.65], [3.595, 0.714, 24.224], [8.906, 0.403, 18.874], [6.181, 5.965, 23.128], [1.13, 4.013, 18.879], [3.596, 7.714, 24.228], [7.552, 9.47, 24.599], [8.787, 2.538, 17.582], [2.345, 4.218, 22.64], [3.721, 9.642, 20.619], [8.846, 7.716, 24.228], [9.995, 2.465, 24.649], [10.316, 0.716, 22.834], [2.301, 6.457, 18.811], [8.989, 2.13, 12.479], [4.742, 2.464, 24.653], [3.729, 2.402, 20.377], [0.412, 6.549, 17.066], [2.473, 0.759, 20.519], [7.552, 5.967, 24.601], [9.202, 4.616, 19.363], [6.863, 8.408, 18.822], [2.344, 7.716, 22.644], [0.932, 9.466, 23.124], [8.847, 0.716, 24.229], [6.111, 0.781, 19.058], [1.584, 2.52, 15.169], [2.064, 7.37, 17.064], [0.983, 0.814, 19.146], [7.98, 4.392, 15.845], [4.939, 8.984, 17.325], [1.905, 0.126, 17.25], [0.587, 1.689, 16.87], [3.637, 4.991, 13.083], [10.349, 3.269, 14.558], [5.46, 6.181, 17.481], [4.882, 2.679, 17.2], [5.074, 9.516, 19.052], [5.111, 2.521, 18.95], [7.7, 9.606, 16.514], [4.899, 7.32, 12.931], [8.498, 1.486, 15.004], [3.924, 4.307, 18.833], [1.259, 2.522, 21.032], [2.355, 9.759, 13.493], [6.812, 5.998, 20.801], [9.58, 7.541, 19.534], [5.619, 4.479, 15.208], [6.834, 7.955, 16.698], [8.102, 6.788, 17.045]]}, "structure_after_r2SCAN": {"cell_angstrom": [10.5, 10.5, 30.0], "elements": "Si O O O O O O O O O Si O Si O O Si Si Si O O O O Si O O O O O Si O O Si O O O Si Si O O O O O O O O Si O Si O O Si Si Si O Si Si Si Si O O Si O O Si O O O Si O O Si O O O Hf Hf Hf O O Hf Hf O O O O Hf O O O Hf O O Hf O O O Hf O O Hf Hf Hf O Hf O O O O Hf O Hf O O O Hf Hf O O O O Hf O Hf O Hf O O O O Hf O O O O O O O Hf O O O O Hf Hf O Nb Nb O Ba O Nb O O O O O Nb Nb O O O O O Ba O O O Nb O", "tags": "1011111110001011000010010010010011111100010010001011111110001100110001112112111111112222111212121212212112212222211121222121221212221121112112221111111111111111111111111", "positions_angstrom": [[8.571, 5.864, 11.317], [1.604, 3.578, 8.757], [8.936, 1.757, 9.741], [0.438, 2.93, 10.971], [9.98, 6.512, 11.9], [8.145, 9.745, 10.045], [6.795, 0.756, 11.732], [7.386, 6.118, 12.423], [5.552, 9.271, 10.524], [5.848, 6.997, 9.12], [1.526, 3.075, 7.224], [8.261, 9.441, 5.493], [9.33, 2.748, 10.97], [1.726, 1.472, 7.159], [0.95, 7.945, 10.157], [0.956, 6.738, 11.25], [8.939, 3.014, 6.139], [4.393, 4.19, 7.166], [9.164, 0.213, 7.616], [5.529, 4.785, 6.108], [4.524, 1.174, 10.541], [5.599, 0.946, 6.322], [9.341, 0.075, 5.998], [6.717, 7.439, 14.706], [7.541, 5.536, 7.677], [2.897, 3.779, 6.561], [5.117, 2.826, 12.428], [0.413, 10.182, 5.737], [8.28, 0.438, 8.937], [2.717, 0.945, 15.667], [4.138, 5.215, 8.399], [7.196, 8.347, 6.125], [1.315, 5.388, 10.489], [7.235, 8.664, 12.374], [2.894, 9.641, 10.275], [9.694, 1.816, 13.845], [2.098, 8.65, 9.244], [2.636, 2.609, 13.448], [1.435, 9.415, 7.977], [3.192, 10.084, 6.088], [8.231, 4.339, 5.436], [0.466, 0.84, 13.956], [5.116, 2.912, 7.862], [6.744, 0.899, 8.651], [8.303, 6.674, 9.927], [7.1, 5.345, 6.118], [7.702, 2.66, 7.163], [7.386, 6.855, 8.621], [3.205, 7.593, 8.704], [7.171, 6.848, 5.438], [1.604, 3.813, 10.325], [4.321, 6.543, 9.235], [5.256, 1.244, 12.046], [8.686, 4.273, 10.965], [4.393, 10.217, 9.912], [6.546, 7.384, 13.113], [6.965, 9.736, 11.201], [1.708, 10.411, 6.72], [7.702, 8.119, 7.655], [9.097, 1.572, 5.347], [3.634, 3.46, 12.506], [10.49, 9.733, 17.142], [4.488, 10.1, 8.317], [6.295, 1.896, 7.46], [2.182, 7.085, 12.337], [4.581, 0.245, 13.046], [5.653, 8.899, 6.143], [4.717, 10.113, 6.708], [10.487, 3.394, 6.65], [2.999, 3.46, 11.012], [3.717, 6.407, 12.298], [4.042, 6.182, 10.758], [4.757, 5.933, 24.516], [1.094, 5.915, 20.783], [5.191, 5.785, 19.297], [6.196, 9.436, 22.989], [10.211, 2.525, 18.822], [3.196, 6.378, 15.877], [3.448, 0.489, 18.391], [8.999, 0.566, 16.65], [2.705, 7.702, 20.37], [6.405, 9.456, 20.849], [6.449, 2.385, 20.876], [1.859, 8.771, 18.518], [2.316, 5.935, 24.464], [0.946, 2.435, 22.984], [10.008, 9.434, 24.516], [5.081, 0.686, 22.698], [3.737, 5.79, 20.793], [4.351, 4.692, 16.352], [1.196, 9.377, 20.866], [10.33, 7.685, 22.701], [7.677, 0.652, 20.384], [5.082, 7.684, 22.702], [2.153, 9.008, 15.989], [10.332, 4.186, 22.7], [10.362, 9.44, 19.248], [2.316, 2.435, 24.457], [8.954, 9.538, 20.794], [8.862, 4.183, 24.093], [6.199, 2.434, 22.994], [7.755, 3.964, 20.449], [10.008, 5.934, 24.515], [7.815, 7.906, 20.409], [4.536, 7.674, 19.482], [5.081, 4.183, 22.701], [2.357, 0.682, 22.502], [6.416, 3.977, 18.941], [0.947, 5.935, 22.99], [2.316, 9.438, 24.462], [3.609, 4.182, 24.09], [7.566, 2.437, 24.472], [7.609, 4.18, 22.509], [8.962, 2.307, 20.446], [2.492, 4.187, 20.307], [0.201, 5.852, 18.861], [7.609, 0.69, 22.509], [2.484, 3.788, 15.948], [7.608, 7.684, 22.508], [4.756, 9.434, 24.513], [3.61, 0.683, 24.087], [8.899, 0.367, 18.743], [6.196, 5.933, 22.991], [1.139, 3.983, 18.741], [3.61, 7.683, 24.091], [7.566, 9.438, 24.462], [8.803, 2.516, 17.432], [2.359, 4.186, 22.503], [3.726, 9.617, 20.494], [8.861, 7.684, 24.092], [10.01, 2.433, 24.513], [10.33, 0.684, 22.698], [2.29, 6.43, 18.668], [9.023, 2.092, 12.406], [4.757, 2.432, 24.516], [3.733, 2.379, 20.236], [0.416, 6.479, 16.913], [2.474, 0.738, 20.386], [7.566, 5.936, 24.464], [9.216, 4.572, 19.244], [6.863, 8.332, 18.719], [2.359, 7.684, 22.507], [0.946, 9.435, 22.988], [8.862, 0.684, 24.092], [6.109, 0.744, 18.93], [1.624, 2.481, 15.078], [2.058, 7.324, 16.918], [0.971, 0.774, 19.031], [8.034, 4.342, 15.635], [4.941, 8.96, 17.221], [1.903, 0.079, 17.142], [0.608, 1.632, 16.759], [3.636, 4.992, 13.042], [10.39, 3.218, 14.452], [5.468, 6.16, 17.364], [4.935, 2.654, 17.076], [5.066, 9.487, 18.942], [5.127, 2.498, 18.826], [7.699, 9.533, 16.442], [4.908, 7.331, 12.881], [8.532, 1.413, 14.883], [3.935, 4.287, 18.702], [1.265, 2.495, 20.892], [2.467, 9.78, 13.42], [6.813, 5.966, 20.683], [9.592, 7.496, 19.423], [5.634, 4.462, 15.065], [6.852, 7.87, 16.627], [8.121, 6.701, 16.95]]}, "run_times": ["melt and quench of 2 cells with the learned potential PET-MAD, 64 runs (169 atoms): 2,236 to 5,344 s each on 4 vCPUs (AMD EPYC, Intel Xeon).", "r²SCAN relaxation, 127 runs (169 atoms): 127 to 1,087 s each on 16 vCPUs (AMD EPYC, Intel Xeon).", "HSE06 single point, 4 runs (169 atoms): 777 to 958 s each on 16 vCPUs (Intel Xeon)."]}